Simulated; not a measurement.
{"formula": "CuCo(C6H4O2N)2(N3)2", "space_group": "C2/c", "property": "a calculation that gave no result", "of": {"calculation": "an absorption spectrum", "settings": {"gap": "HSE06", "wavelength": 589, "thickness": 500}}, "method": {"name": "an absorption spectrum, for the crystal as relaxed in r²SCAN+rVV10", "program": "dft"}, "notes": ["The remaining notes are on the crystal's structure and ground state.", "r²SCAN makes azides too stable beside N₂. So an azide can seem stable though the real one would release energy by giving off N₂.", "Without a U, the gap in r²SCAN+rVV10 of a compound with moments on an open d shell can be several times too narrow.", "r²SCAN+rVV10 can choose the wrong magnetic order, or give one to a crystal that really has none."], "caution": "The crystal's structure or ground state is in some doubt; see the notes after the results.", "structure": {"cell": {"a": 12.612, "b": 13.491, "c": 10.358, "beta": 105.87}, "sites": [["Cu", "4a", 0, 0, 0], ["Co", "4e", 0, 0.145, 0.25], ["C", "8f", 0.1337, 0.3419, 0.3055], ["C", "8f", 0.1383, 0.0429, 0.8176], ["C", "8f", 0.1928, 0.2267, 0.1766], ["C", "8f", 0.2114, 0.4103, 0.2904], ["C", "8f", 0.2194, 0.1149, 0.7886], ["C", "8f", 0.2272, 0.2096, 0.8428], ["O", "8f", 0.1045, 0.0639, 0.9187], ["O", "8f", 0.1112, 0.0303, 0.2409], ["N", "8f", 0.0289, 0.2745, 0.5851], ["N", "8f", 0.0374, 0.2054, 0.5245], ["N", "8f", 0.0468, 0.134, 0.4577], ["N", "8f", 0.1222, 0.2521, 0.2471], ["H", "8f", 0.0775, 0.3592, 0.3649], ["H", "8f", 0.171, 0.2334, 0.8989], ["H", "8f", 0.1827, 0.1533, 0.1329], ["H", "8f", 0.217, 0.4824, 0.3376]], "relaxed_in": "r²SCAN+rVV10", "starting_structure": "a measured one from the Crystallography Open Database"}, "ground_state": {"method": "r²SCAN+rVV10", "program": "dft", "energy_above_hull_meV_per_atom": 301, "magnetic_order": "ferromagnetic", "kind_of_order_is_decided_in_this_method": false}, "notes_on_the_results": {"notes": ["The electrons settled in another state when the spectrum was calculated.", "The remaining notes are on the crystal's structure and ground state.", "The magnetic order is undecided, since the lowest states are too close to rank with confidence."]}, "run_times": {"this_calculation": ["r²SCAN+rVV10 single point with independent-particle optics (68 atoms, 45 k-points, 358 bands, k·p interpolation between the k-points, spin-polarised): 3.4 min on 16 vCPUs (AMD EPYC).", "r²SCAN+rVV10 single point with independent-particle optics (68 atoms, 45 k-points, 1 k-point for the optics, 94 empty bands, spin-polarised): 3.8 min on 16 vCPUs (AMD EPYC).", "Together these used 1.9 vCPU-hours."]}}